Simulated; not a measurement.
{"formula": "PdInGa5", "space_group": "P4/mmm", "property": "relaxed structure and formation energy", "method": {"name": "r²SCAN", "program": "dft", "known_error": "On alloys and other crystals with few anions or none in our tests, it missed measured formation enthalpies by 0.05 eV per atom and volumes by 1.5% on average. Its competing phases and elements may have used any of our builds. Put on one zero, their energies agreed within 0.13 meV per atom in nine of ten, but about one magnetic run in fifty ended in another state."}, "notes": ["A learned potential took the relaxation's first steps, and DFT finished it. No distortion of lower symmetry was looked for, except any that an order of spins or orbitals brings, so the crystal may be unstable against one.", "The hull is built from a list of measured and predicted phases of these elements, in the same method. Most of those were relaxed by a learned potential and then loosely by DFT, which in a few left the potential's cell as it was.", "In our tests the cohesive energies of 22 transition metals missed by 0.4 eV per atom on average, and a compound carries its elements' errors in proportion.", "The states at the Fermi level are averaged over about 0.1 eV.", "A label such as Ga1 counts that element's sites, in the structure's order.", "The formation energy is relative to fcc Pd (ferromagnetic in r²SCAN, unlike the real metal; the moments lower that metal by about 10 meV per Pd atom), tetragonal In and α-Ga.", "Our list of phases has no other structure of this formula, so none was compared."], "caution": "Some of these results are doubtful; see the notes after them.", "values": {"formation_energy_eV_per_atom": -0.051, "energy_above_hull_meV_per_atom": 156, "cohesive_energy_eV_per_atom": 3.01, "band_gap_eV": 0.0, "states_at_fermi_level_per_eV_per_atom": 0.41, "unenhanced_sommerfeld_coefficient_mJ_per_K2_per_mol_of_atoms": 0.96, "density_g_per_cm3": 7.09, "volume_Å3_per_atom": 19.07, "magnetic_order": "none", "dimensions_of_bonding": 3, "is_polar": false, "nearest_neighbours_Å": {"Pd–Ga": 2.59, "In–Ga": 2.91}, "neighbours": {"Pd": "8 Ga at 2.59 Å [cube]", "In": "12 Ga (4 at 2.91 and 8 at 3.13 Å) [cuboctahedron]", "Ga1": "4 In at 2.91 Å and 8 Ga at 3.13 Å [cuboctahedron]", "Ga2": "2 Pd at 2.59 Å (105° apart), 7 Ga (4 at 2.91 and 3 at 3.13 Å) and 2 In at 3.13 Å"}, "shortest_distances_of_other_pairs_Å": {"Pd–In": 3.93}, "lowest_mixture_of_other_formulas": [{"formula": "Ga", "share_of_atoms": 0.524}, {"formula": "Pd3Ga7", "space_group": "Im-3m", "share_of_atoms": 0.272, "formation_energy_eV_per_atom": -0.418, "structure_is_from": "the Materials Project"}, {"formula": "Pd3In7", "space_group": "Im-3m", "share_of_atoms": 0.204, "formation_energy_eV_per_atom": -0.458, "structure_is_from": "the Materials Project"}], "energy_above_that_mixture_meV_per_atom": 156}, "structure": {"cell": {"a": 4.122, "c": 7.855}, "sites": [["Pd", "1a", 0, 0, 0], ["In", "1b", 0, 0, 0.5], ["Ga", "1d", 0.5, 0.5, 0.5], ["Ga", "4i", 0, 0.5, 0.1996]], "relaxed_in": "r²SCAN", "before_relaxation": {"source": "a calculated one from the Alexandria database", "space_group": "P4/mmm", "cell": {"a": 4.35, "c": 7.348}, "sites": [["Pd", "1a", 0, 0, 0], ["In", "1b", 0, 0, 0.5], ["Ga", "1d", 0.5, 0.5, 0.5], ["Ga", "4i", 0, 0.5, 0.2036]]}}, "notes_on_the_results": {"notes": ["In a separate calculation of its elastic constants at 0 K, a strain lowered the structure's energy, so it came out mechanically unstable. These values are for it undistorted.", "No moments survive from a start with parallel spins."]}, "run_times": {"relaxation_and_ground_state": ["The learned potential PET-MAD, first guess at the structure, which DFT may not use (7 atoms): 10 s on 4 vCPUs (AMD EPYC).", "r²SCAN single point, 4 runs (7 atoms): from 7 s (256 k-points, light settings) to 20 s (640 k-points) on 4 vCPUs (Intel Xeon), summing to 50 s.", "r²SCAN relaxation (7 atoms, 294 k-points, 7 steps): 24 s on 4 vCPUs (Intel Xeon).", "r²SCAN relaxation (7 atoms, 640 k-points, 8 steps): 20 s on 16 vCPUs (Intel Xeon).", "r²SCAN single point with band energies (7 atoms, 384 k-points, bands at 165 k-points): 18 s on 4 vCPUs (Intel Xeon).", "Together these used 12 vCPU-minutes."]}}